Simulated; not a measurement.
{"formula": "C4H18Ca2Cl4O8", "space_group": "P2_1/c", "property": "orbital make-up of the electronic states", "method": {"name": "r²SCAN+rVV10, with Löwdin's projections of the states", "program": "our DFT code", "known_error": "In our tests on 61 crystals, our DFT code and VASP agreed within 0.05 eV on a centre and 1 point on a share nine times in ten, but another choice of orbitals often changes a share by 10 to 60% of itself, and typically moves a centre by 0.1 eV, or by 0.3 for an early metal's d and 0.7 for a metal's p."}, "notes": ["Our DFT code projects the states on free atoms' orbitals, made orthogonal by Löwdin's method, and our own script averages over energy, so counts and shares are approximate.", "A shell's centre is the mean energy of the middle 80% of its filled states, over all its element's atoms, and its marks are the means around their 10% and 90% points. Its count includes its share of the bonds, so a formally empty shell has one too.", "What a shell has below the lowest energy that is counted, as in the 2s bands of N, O and F, is left out, so its count can be short.", "Energies are from the valence-band top, and states are counted down to −12 eV. A shell may have gaps between its marks, so its centre is a mean and needn't be a level. Weight in a distant band can pull a mark far out, and the centre too.", "The shares of the highest filled and the lowest empty state are means over any states that are degenerate with them. Those within 0.3 eV can differ, since a flatter band nearby can outweigh that state.", "The empty d shell of Ca is projected on for the shares, and not for the counts.", "The d shell of Ca is wide enough to take in part of the neighbours' states, so its weight in the filled states can be too high.", "The remaining notes are on the crystal's structure and ground state.", "The gap in r²SCAN+rVV10 is typically 20 to 30% too narrow, by our tests."], "caution": "Some of these results are doubtful; see the notes after them.", "structure": {"cell": {"a": 6.101, "b": 5.909, "c": 20.962, "beta": 93.91}, "sites": [["Ca", "4e", 0.0571, 0.168, 0.35], ["H", "4e", 0.0813, 0.2237, 0.0298], ["H", "4e", 0.1938, 0.6176, 0.4139], ["H", "4e", 0.1953, 0.2641, 0.6915], ["H", "4e", 0.2847, 0.5562, 0.2928], ["H", "4e", 0.3329, 0.5997, 0.0678], ["H", "4e", 0.3528, 0.0076, 0.0914], ["H", "4e", 0.3486, 0.1324, 0.6481], ["H", "4e", 0.3685, 0.5907, 0.5117], ["H", "4e", 0.4693, 0.1209, 0.7945], ["C", "4e", 0.0519, 0.0411, 0.0323], ["C", "4e", 0.2637, 0.58, 0.5517], ["O", "4e", 0.0925, 0.4911, 0.4185], ["O", "4e", 0.2031, 0.1311, 0.6645], ["O", "4e", 0.2047, 0.6969, 0.071], ["O", "4e", 0.331, 0.0859, 0.8129], ["Cl", "4e", 0.2034, 0.6014, 0.7436], ["Cl", "4e", 0.3709, 0.5782, 0.9162]], "relaxed_in": "r²SCAN+rVV10", "starting_structure": "a measured one from the Crystallography Open Database"}, "values": {"filled_shells": {"H 1s": {"electrons_per_atom": 0.5, "centre_eV": -5.63, "lower_mark_eV": -8.6, "upper_mark_eV": -1.5}, "C 2p": {"electrons_per_atom": 2.6, "centre_eV": -4.79, "lower_mark_eV": -8.3, "upper_mark_eV": -1.3}, "O 2p": {"electrons_per_atom": 4.9, "centre_eV": -3.78, "lower_mark_eV": -7.6, "upper_mark_eV": -0.9}, "Cl 3p": {"electrons_per_atom": 5.7, "centre_eV": -1.21, "lower_mark_eV": -2.1, "upper_mark_eV": -0.6}}, "shares_within_0.3_eV_of_the_valence_band_top_percent": {"O 2p": 58, "C 2p": 26, "H 1s": 8, "Cl 3p": 5, "Ca 3d": 1, "the rest": 2}, "shares_within_0.3_eV_of_the_conduction_band_bottom_percent": {"H 1s": 34, "C 2p": 5, "O 2p": 3, "Cl 3p": 1, "Ca 3d": 1, "the rest": 56}, "shares_of_the_highest_filled_state_percent": {"O 2p": 59, "C 2p": 26, "H 1s": 8, "Cl 3p": 5, "the rest": 2}, "shares_of_the_lowest_empty_state_percent": {"H 1s": 33, "C 2p": 5, "O 2p": 2, "the rest": 59}}, "ground_state": {"method": "r²SCAN+rVV10", "program": "our DFT code", "energy_above_hull_meV_per_atom": 89, "magnetic_order": "none"}, "notes_on_the_results": {"notes": ["The rest of the states lies in shells that aren't named, such as most elements' outer s, or in no orbital, as between the atoms. At the conduction-band bottom it is so large that the named shells are a poor description. Most metals' empty p shells aren't projected on, so their neighbours' counts and shares take in part of that weight."]}, "run_times": {"this_property": ["Our DFT code, r²SCAN+rVV10 single point with density of states, 2 runs (72 atoms, 60 k-points, 270-point k-mesh for the density of states): 2.1 to 2.4 min each on 16 vCPUs (AMD EPYC).", "Of these, the runs added for the analysis of the shells (methods run: r²SCAN+rVV10) used 34 vCPU-minutes.", "Of these, the runs added for the analysis of the band edges (methods run: r²SCAN+rVV10) used 38 vCPU-minutes.", "A calculation may also rest on runs that weren't added for it."]}}